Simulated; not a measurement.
{"formula": "K2LiAlH6", "space_group": "R-3m", "property": "point defect", "of": {"defect": "interstitial Al"}, "method": {"name": "DD-RSH-CAM supercell at one k-point, with the atoms held where r²SCAN left them after a search in PBEsol, and corrected for its size", "program": "VASP 6.6.1, with our DFT code for the band gap and the permittivities, and pydefect 0.10.1 for the correction"}, "notes": ["Charges from +3 to −1 were calculated, in a supercell of 60 atoms whose images lie 9.6 Å apart. There, at one mean-value k-point, away from Γ, VASP relaxed 43 defect structures with PBEsol, and then, with r²SCAN, the best at each charge that the defect held. A relaxation stops, often at its first step in the second functional, once it is predicted to gain under 4 meV more in the first or 8 meV in the second, and that gain is counted. One that runs out of steps may have up to 50 meV left. The size correction (after Kumagai and Oba) uses a static permittivity of 7.5 to 8.3 by axis.", "Each charge's spin was chosen at a k-point that splits degenerate levels, and in PBEsol unless another came close there, so a higher one may be the true one. Only its likeliest places were calculated, so a lower one may have been missed. Only the nearest neighbours are listed, so longer bonds may be left out.", "The remaining notes are on the crystal's structure and ground state.", "The gap in r²SCAN is typically 20 to 30% too narrow, by our tests."], "caution": "Some of these results are doubtful; see the notes after them.", "values": {"host_band_gap_eV": 5.16, "stable_charges": [3, 1, 0, -1], "transition_levels": [{"charges": "+3/+1", "above_valence_band_eV": 3.2, "below_conduction_band_eV": 1.96}, {"charges": "+1/0", "above_valence_band_eV": 3.87, "below_conduction_band_eV": 1.28}, {"charges": "0/-1", "above_valence_band_eV": 4.07, "below_conduction_band_eV": 1.09}]}, "structure": {"cell": {"a": 5.564, "c": 27.142}, "sites": [["K", "6c", 0, 0, 0.127], ["K", "6c", 0, 0, 0.2863], ["Li", "6c", 0, 0, 0.4075], ["Al", "3a", 0, 0, 0], ["Al", "3b", 0, 0, 0.5], ["H", "18h", 0.1445, 0.8555, 0.4608], ["H", "18h", 0.1512, 0.8488, 0.0372]], "relaxed_in": "r²SCAN", "starting_structure": "a calculated one from the Materials Project"}, "ground_state": {"method": "r²SCAN", "program": "our DFT code", "energy_above_hull_meV_per_atom": 0, "magnetic_order": "none"}, "notes_on_the_results": {"notes": ["VASP then ran DD-RSH-CAM on six of the defect's structures and on the perfect cell, with the atoms held. Those are the states that were stable in r²SCAN or might become so, and the hybrid hasn't tested any other charge. The valence-band top is the perfect cell's highest level, moved by r²SCAN's step from its k-point to the true top, and the gap of 5.2 eV is DD-RSH-CAM's by our DFT code. DD-RSH-CAM's share of exact exchange falls from 100% at short range to 32% at long range, which is the inverse of the crystal's electronic permittivity, and is half way between at 0.4 Å.", "As the Fermi level rises through the gap, the defect's charge goes from +3 to +1, then 0, then −1. (+3/+1) lies 3.20 eV above the valence-band top and 1.96 eV below the conduction-band bottom. It takes more than one electron at once (negative U), and there the charge +2 lies 0.29 eV higher. (+1/0) lies 3.87 eV above the valence-band top and 1.28 eV below the conduction-band bottom. (0/−1) lies 4.07 eV above the valence-band top and 1.09 eV below the conduction-band bottom.", "At a charge of +3, it has 6 H at 1.70 to 1.87 Å, and one Li atom has moved 3.5 Å away from it. At a charge of +1, it has 5 H at 1.83 to 2.18 Å, and one Li atom has moved 3.3 Å away from it. At a charge of 0, with one unpaired electron and 48% of the atoms' spin on one Al and one K, it has 3 H at 1.68 to 1.80 Å, and 2 H atoms have moved 1.2 to 1.4 Å away from it. At a charge of −1, it has 2 H at 1.72 Å, and one H atom has moved 2.0 Å off its site.", "Where this defect's charge is +3, an atom has left its site, or a carrier lies some way off, so the defect has no clear centre. The size correction's point charge is then put at whichever of several places, among the defect's parts, makes the correction largest. One point charge describes so extended a defect only roughly, so that energy and its levels are less sure.", "At a charge of −1, besides the usual starting structures, one of the structures began with this Al in the void that the usual ones gave it at a charge of +1, and one in another void that was used for the positive charges. No such starting structure gave a lower state that holds its charge. At charges of +3, +1 and −1, 20 of the structures began with this Al exchanged with a nearby K or Li. Low-lying results were relaxed at neighbouring charges too. At least one of those runs didn't settle, or rearranged the whole cell, and is left out. The promising ones were relaxed with r²SCAN too, and were to count only where they lay over 0.05 eV below the best other structure. In VASP's runs with r²SCAN, those led to a lower structure than the rest of the search did, by 2.14 eV at +3, 1.01 eV at +2 and 0.10 eV at +1. At +1 the hybrid was run both on the best of those structures and on the best other one, and took the lower by its own energies. At +3, +2 and +1 this Al has taken the place of one Li, and lies 0.03 to 0.31 Å from that site. So the defect is there really Al on Li's site, with an interstitial Li 2.96 to 3.45 Å away. At +3 that Li has 3 H at 1.73 to 1.77 Å. No barrier between the forms was calculated, so a higher one may persist, with other levels. Not every stable charge has that form, and a level between two forms holds only in equilibrium, since the atoms have to change places. At +1 a structure with this Al on Li's site and one with it sharing K's site are about equally low, so which of them the defect takes is uncertain. The distortions that might trap a carrier at +3 were sought only on the Al and the atoms nearest it, which needn't include the displaced Li. Once this Al has the site of one K or Li, and that atom lies about 3.5 to 3.8 Å away or more, the two are taken as separate defects, and aren't counted here. Those may together cost less.", "The charge 0 is stable by only 0.10 eV, which is within this method's error, so it may not be stable at all."], "on_the_method": {"known_error": "This sort of defect wasn't checked systematically, but donors' levels deeper than 0.1 eV were 0.4 eV from measured ones on average, and anion vacancies' 0.2 eV."}}, "run_times": {"this_property": ["Our DFT code, r²SCAN DFPT permittivity and Born charges with their ground state (20 atoms, 32 k-points, further k-points of its own for the field's response): 10 s on 16 vCPUs (AMD EPYC).", "Our DFT code, RPA@r²SCAN dielectric matrix at one q-point with its ground state (20 atoms, 4 k-points, 1,012 empty bands, 150 eV screening cutoff): 21 s on 16 vCPUs (Intel Xeon).", "Our DFT code, DD-RSH-CAM single point (20 atoms, 25 k-points): 23 s on 16 vCPUs (AMD EPYC).", "Our DFT code, DD-RSH-CAM's screened stand-in single point with band energies (20 atoms, 25 k-points, bands at 1 k-point): 17 s on 16 vCPUs (AMD EPYC).", "Our DFT code, r²SCAN single point (20 atoms, 32 k-points): 5 s on 4 vCPUs (AMD EPYC).", "Our DFT code, HSE06 single point with band energies (20 atoms, 25 k-points, bands at 1 k-point): 47 s on 16 vCPUs (AMD EPYC).", "Our DFT code, r²SCAN single point with band energies (20 atoms, 108 k-points, bands at 4 k-points): 7 s on 4 vCPUs (AMD EPYC).", "Our DFT code, r²SCAN DFPT Γ-point phonons, permittivity and Born charges with their ground state (20 atoms, 32 k-points, further k-points of its own for the field's response): 18 s on 16 vCPUs (AMD EPYC).", "pydefect, finite-size charge corrections, 52 runs: 2 to 4 s each on 4 vCPUs, summing to 2.4 min.", "Its runs, timed or not, include those on the perfect crystal, and the semilocal search for the defect's structures."]}}